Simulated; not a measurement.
{"formula": "Ca2ScSbO6", "space_group": "P2_1/c", "property": "point defect", "of": {"defect": "Mg on Sc's site"}, "method": {"name": "r²SCAN supercell at one k-point, searched from several starting structures in PBEsol, relaxed in VASP, given its energies by single points in our DFT code, corrected for its size, and set against HSE06's band edges", "program": "VASP 6.6.1 for the supercells' structures, with our DFT code for their energies, our DFT code for the band edges and the permittivity, and pydefect 0.10.1 for the correction", "known_error": "Twenty-four acceptors' levels were 0.26 eV from measured ones on average, and mostly too deep, and localised holes were up to 0.8 eV too deep; formation energies were 0.5 eV off for Schottky and Frenkel pairs, nearly all in halides, and a like calculation of neutral oxygen vacancies was 0.8 eV off. All those tests but the oxygen vacancies' had VASP's energies for the supercells, and not our DFT code's. The cells weren't relaxed again in our DFT code, which would usually change the energies only slightly. A capture's relaxation and emission peak are more sensitive to that."}, "notes": ["Charges from +3 to −1 were calculated, in a supercell of 80 atoms whose images lie 11.0 Å apart. There, at one mean-value k-point, away from Γ, VASP relaxed 15 defect structures with PBEsol, and then, with r²SCAN, the best at each charge that the defect held. A relaxation stops, often at its first step in the second functional, once it is predicted to gain under 4 meV more in the first or 8 meV in the second, and that gain is counted. One that runs out of steps may have up to 50 meV left. The size correction (after Kumagai and Oba) uses a static permittivity of 16 to 21 by axis.", "The remaining notes are on the crystal's structure and ground state.", "The gap in r²SCAN is typically 20 to 30% too narrow, by our tests."], "caution": "Some of these results are doubtful; see the notes after them.", "structure": {"cell": {"a": 5.49, "b": 5.643, "c": 9.582, "beta": 124.96}, "sites": [["Ca", "4e", 0.2624, 0.05, 0.7497], ["Sc", "2a", 0, 0, 0], ["Sb", "2d", 0.5, 0, 0.5], ["O", "4e", 0.1615, 0.0329, 0.2574], ["O", "4e", 0.2583, 0.6974, 0.049], ["O", "4e", 0.3582, 0.211, 0.0519]], "relaxed_in": "r²SCAN", "starting_structure": "a calculated one from the Materials Project"}, "values": {"host_band_gap_eV": 5.78, "stable_charges": null, "transition_levels": [{"charges": "+1/0", "above_valence_band_eV": null, "below_conduction_band_eV": null}, {"charges": "0/-1", "above_valence_band_eV": null, "below_conduction_band_eV": null}], "formation_energy_with_fermi_level_at_valence_band_top_eV": {"+1": null, "0": 1.21, "-1": 2.3}, "formation_energy_with_fermi_level_in_mid_gap_eV": -0.6, "growth_for_these_energies": {"favours_the_defect": "most", "chemical_potentials_from_elements_at_0_K_eV": {"Mg": -4.85, "Sc": -8.6}, "in_equilibrium_with": ["O₂ gas at 1000 K and 1 bar", "solid CaO from the Materials Project", "solid Ca₂Sb₂O₇ from the Materials Project", "solid MgO from the Materials Project"]}, "unpaired_electrons": {"+1": null, "0": 1, "-1": 0}, "capture_of_a_carrier": {"charge_before": 0, "captures": "electron", "zero_phonon_line_eV": 4.7, "relaxation_energy_eV": 1.14, "mean_phonon_energy_meV": 57, "huang_rhys_factor": 19.8, "classical_barrier_to_nonradiative_capture_eV": 2.79, "emission_peak_if_radiative_eV": 3.56, "emission_width_at_300_K_eV": 0.67}}, "ground_state": {"method": "r²SCAN", "program": "our DFT code", "energy_above_hull_meV_per_atom": 0, "magnetic_order": "none"}, "notes_on_the_results": {"notes": ["Aligned by the mean electrostatic potential, HSE06's valence-band top lies 0.78 eV below r²SCAN's, and its conduction-band bottom 0.46 eV above r²SCAN's, whose gap is 4.54 eV with the supercell's settings. These values leave out spin–orbit coupling, which hardly changes the ground state's gap. Unless it is said below, a deep level stays put while those edges move, so its depth changes by that edge's shift.", "The formation energies and levels are from single points in our DFT code with r²SCAN, at the same k-point, on the structures that VASP relaxed: the perfect cell's and the defect's at charges of +3, +2, +1, 0 and −1, and also as the trapped hole distorts it. The elements' energies are our DFT code's too, as the chemical potentials are. The structures, the spins, the orbitals that decide which states count and the relaxation that follows a capture are VASP's. So are r²SCAN's own gap and band edges above, and the energy by which the perfect crystal traps a carrier, which therefore compares only roughly with the energies here.", "The level (+1/0) isn't settled, since if the localised hole comes out too deep, it comes out too near the valence band. At the level (0/−1) the hole is localised on a single O (one with 2 Ca, 1 Mg and 1 Sb neighbours). Its energy is taken from the orbital that it empties, in the distorted cell with that orbital filled, since r²SCAN would spread it out, and moves with the valence-band top from r²SCAN to HSE06.", "At a charge of −1, it has 6 O at 2.10 Å, where Sc had 6 O at 2.10 Å. At a charge of +1, it has 6 O at 1.95 to 2.13 Å, where Sc had 6 O at 2.10 Å, and lies 0.3 Å off the site, and one O atom has moved 1.1 Å off its site, and two O have formed a bond of 1.52 Å. At a charge of 0 the defect has the localised hole. 73% of its orbital is on one O, with 15% in all on two more O nearby. The first O's bond to Sb, of 1.96 Å, lengthens by 0.10 Å, its bond to Mg, of 2.10 Å, lengthens by 0.10 Å, and its 2 bonds to Ca, of 2.31 to 2.38 Å, lengthen by between 0.10 and 0.16 Å.", "At a charge of 0 the defect can capture an electron from the conduction-band bottom, which frees 4.70 eV. The atoms then move, by 2.1 amu^½ Å in mass-weighted distance, and give 1.14 eV to phonons, so the emission peaks at 3.56 eV. Of that relaxation, 0.37 eV is the correction for the cell's size, mostly for the ions' polarisation beyond it. The motion and its forces are only those within the cell. By the forces that set off that motion, the phonons' mean energy is 57 meV, and so the Huang–Rhys factor is 20. That makes the band 0.60 eV wide at half its height in the cold, and 0.67 eV at 300 K. The two states' parabolas cross 2.8 eV up, which is the classical barrier to capture without light. Any error in HSE06's gap passes into these energies. Stiff modes rule the phonons' mean energy, so the Huang–Rhys factor is a lower bound. The electron is taken from its band's edge, though by this method it first traps itself in this crystal, by 0.60 eV, which would lower the zero-phonon line by as much. In our tests in GaN, this method's emission peaks were 0.15 to 0.9 eV too low.", "A state at a charge of +2 isn't counted, since this method can't put a further, loosely held hole on the same footing as the trapped first one.", "By this method a hole also traps itself in the perfect crystal, by 0.64 eV, so no more than the rest of its depth binds it to the defect.", "O₂ is taken as no richer than at 1000 K and 1 bar, and all else is at 0 K. With the Fermi level less than 3.49 eV below the conduction-band bottom its energy is below zero, so it would form until it had pushed the Fermi level back.", "The charge 0 is stable by only 0.27 eV, which is within this method's error, so it may not be stable at all. This Mg has no valence electron left to give once the defect's charge is −1, so at +1 the further holes are on the host's atoms. Only the nearest neighbours are listed, so longer bonds may be left out. HSE06 often makes so wide a gap too narrow, by a few tenths of an eV or, in the widest, by over 2 eV, so levels may lie further from one edge or both than is given, and one just inside the true gap may be missed. The edges' error also passes into the formation energies of charged states, and of those with a shallow or localised carrier.", "With two or more holes, this defect may have a lower structure than the search found, since two O atoms can then bond, and not every pair was tried. So the values that this is likeliest to change aren't given, and the others are for the structures that were found."]}, "run_times": {"this_property": ["Our DFT code, r²SCAN single point, 8 runs: from 13 s (20 atoms, 36 k-points) to 77 s (80 atoms, 1 k-point, spin-polarised) on 4 vCPUs, summing to 5.8 min.", "Our DFT code, HSE06 single point with band energies (20 atoms, 24 k-points, bands at 1 k-point): 56 s on 16 vCPUs (AMD EPYC).", "Our DFT code, r²SCAN single point with band energies, 2 runs (20 atoms, 72 k-points): 20 s (bands at 4 k-points) and 40 s (bands at 14 k-points) on 4 vCPUs.", "Our DFT code, r²SCAN DFPT Γ-point phonons, permittivity and Born charges with their ground state (20 atoms, 36 k-points, further k-points of its own for the field's response): 42 s on 16 vCPUs (AMD EPYC).", "pydefect, finite-size charge corrections, 21 runs: 2 to 4 s each on 4 vCPUs, summing to 54 s.", "Its runs, timed or not, include those on the perfect crystal, and any on an element, but not those behind its hull of competing phases."]}}